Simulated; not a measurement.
{"formula": "CsNa2Bi", "space_group": "P-3m1", "property": "refractive index and optical absorption", "method": {"name": "r²SCAN+rVV10 by independent particles, moved to HSE06's gap, without excitons, local fields, phonons or spin–orbit coupling", "program": "dft", "known_error": "In our test on PbTe, whose gap spin–orbit coupling nearly closes, this method falsely made it a solar cell of 28% efficiency."}, "notes": ["If p, d or f levels of Bi form a band edge, spin–orbit coupling mixes them, which can brighten a weak or forbidden transition, though not one that parity forbids, and can shrink the spread between polarisations.", "The onsets share the error of HSE06's gap. In our tests on 56 compounds of Tl, Pb or Bi, HSE06 without spin–orbit coupling missed the measured gap by 0.5 eV on average, and was usually too wide.", "The remaining notes are on the crystal's structure and ground state.", "Without spin–orbit coupling, the gap in r²SCAN+rVV10 of a compound of Pb, Bi or Po can be far wider than the real one, as it is in PbTe and Bi₂Te₃.", "With spin–orbit coupling a gap in r²SCAN+rVV10 is usually too narrow, so it needn't be nearer the real one than the gap without."], "caution": "Some of these results are doubtful; see the notes after them.", "values": {"refractive_index_at_long_wavelengths": 2.95, "electronic_permittivity": 8.73, "refractive_index_at_589_nm": 3.24, "refractive_index_at_589_nm_by_polarisation": {"across c": 3.07, "along c": 3.55}, "birefringence_at_long_wavelengths": 0.105, "birefringence_at_589_nm": 0.486, "abbe_number": null, "onset_of_direct_absorption_at_1_per_μm_eV": 0.65, "onset_above_band_gap_eV": 0.19, "onset_of_direct_absorption_at_10_per_μm_eV": 1.68, "direct_absorption_at_589_nm_per_μm": 19, "efficiency_of_an_ideal_solar_cell_0.5_μm_thick_by_direct_absorption_percent": 11.5}, "structure": {"cell": {"a": 5.578, "c": 11.332}, "sites": [["Cs", "2d", "1/3", "2/3", 0.1001], ["Na", "2c", 0, 0, 0.3192], ["Na", "2d", "1/3", "2/3", 0.429], ["Bi", "2d", "1/3", "2/3", 0.7108]], "relaxed_in": "r²SCAN+rVV10", "starting_structure": "a guess, made by putting other elements into another crystal's structure, and relaxing or resizing it with learned potentials"}, "ground_state": {"method": "r²SCAN+rVV10", "program": "dft", "energy_above_hull_meV_per_atom": 5, "magnetic_order": "none"}, "notes_on_the_results": {"notes": ["Spin–orbit coupling takes much of HSE06's gap, so this spectrum, which lacks it, may be far from the real one.", "Every transition is moved up by 0.09 eV, which makes the least direct gap 0.57 eV, as in HSE06. The band gap in HSE06 is 0.47 eV, and without phonons nothing is absorbed between the two.", "The transition across r²SCAN+rVV10's least direct gap, at Γ, is forbidden or nearly so: its Kane energy 2|p|²/m is under 0.01 eV. The first transition at that point whose mean Kane energy is 1 eV or more lies 0.04 eV higher.", "Some polarisation reaches 1 per μm at 0.63 eV, and at 1.00 eV all of them do, a spread of 0.37 eV. By axis, it is first reached at 0.63 eV across c and 1.00 eV along c.", "Up to 8 eV, the mean ε₂, smoothed by 0.1 eV, has a peak of 12 at 2.8 eV.", "Light of 589 nm lies above the direct gap, so the index there is the real part of a complex one, which we haven't tested and which can change fast with the wavelength. The mean index doesn't rise from 656 nm to 486, where it is 3.53 and 3.37, so it has no Abbe number.", "Sunlight (AM1.5G) offers 66.8 mA/cm² above the band gap of 0.47 eV, of which a film 500 nm thick on a mirror, with no reflection at its front, absorbs 59.6 by direct transitions. With only the radiative loss of a perfect absorber with that gap, a film's efficiency would be 11.5%.", "Spin–orbit coupling, which is left out, leaves little or no band gap, and may move the onsets too. A solar cell's efficiency could be far from this one."]}, "run_times": {"this_property": ["HSE06 single point with band energies (8 atoms, 75 k-points, bands at 6 k-points): 42 s on 16 vCPUs (Intel Xeon).", "r²SCAN+rVV10 single point with independent-particle optics (8 atoms, 196 k-points, 94 bands, k·p interpolation between the k-points): 59 s on 4 vCPUs (Intel Xeon).", "r²SCAN+rVV10 single point with independent-particle optics (8 atoms, 196 k-points, 1 k-point for the optics, 12 empty bands): 32 s on 4 vCPUs (Intel Xeon).", "Together these used 17 vCPU-minutes."]}}